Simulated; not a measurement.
{"formula": "TlPH2Se2", "space_group": "C2/m", "property": "spin–orbit splittings at the band edges", "method": {"name": "r²SCAN with spin–orbit coupling", "program": "dft", "known_error": "In our tests on 11 semiconductors with no atom heavier than tellurium, r²SCAN's split-off energies were typically 5% under the measured ones (in Carrier and Wei, arXiv:cond-mat/0403409), while its gaps are usually too narrow, and its spin splittings have had only one test against measurement (Sakano et al., arXiv:1205.3005)."}, "notes": ["The bands, and so the gap, were made self-consistent with spin–orbit coupling, with no atom moved.", "The crystal has an inversion, which with time reversal keeps every level twofold, so no band's spins are split.", "Coordinates of k are in the reciprocal axes of the conventional cell.", "The remaining notes are on the crystal's structure and ground state.", "The gap in r²SCAN+rVV10 is typically 20 to 30% too narrow, by our tests.", "With spin–orbit coupling a gap in r²SCAN+rVV10 is usually too narrow, so it needn't be nearer the real one than the gap without."], "caution": "The crystal's structure or ground state is in some doubt; see the notes after the results.", "structure": {"cell": {"a": 11.242, "b": 7.84, "c": 7.156, "beta": 125.91}, "sites": [["Tl", "4g", 0, 0.2567, 0], ["P", "4i", 0.3233, 0, 0.4279], ["H", "8j", 0.0815, 0.3601, 0.4547], ["Se", "4i", 0.158, 0, 0.4907], ["Se", "4i", 0.2524, 0, 0.0749]], "relaxed_in": "r²SCAN+rVV10", "starting_structure": "a calculated one, made by putting other elements into a structure from the Materials Project or the Crystallography Open Database and relaxing it with the learned potential PET-OMat"}, "values": {"r²SCAN_gap_without_the_coupling_eV": 1.91, "r²SCAN_gap_with_the_coupling_eV": 1.77, "valence_top_at": "near k = (0.94, 0, −0.57)", "conduction_bottom_at": "near k = (1.11, 0, −0.15)", "valence_spin_splitting_meV": 0, "valence_spin_splitting_coefficient_α_eV_Å": 0, "conduction_spin_splitting_meV": 0, "conduction_spin_splitting_coefficient_α_eV_Å": 0}, "ground_state": {"method": "r²SCAN+rVV10", "program": "dft", "energy_above_hull_meV_per_atom": 14, "magnetic_order": "none"}, "notes_on_the_results": {"notes": ["Without the coupling, neither edge is a threefold level that lies clear of the other bands, so no split-off energy is given.", "The remaining notes are on the crystal's structure and ground state.", "The crystal's relaxation moved far from the starting structure."]}, "run_times": {"this_property": ["r²SCAN single point, 2 runs (12 atoms): 5 s (36 k-points) and 10 s (144 k-points) on 4 vCPUs (Intel Xeon).", "r²SCAN single point with band energies (12 atoms, 36 k-points, bands at 68 k-points): 21 s on 16 vCPUs (Intel Xeon).", "r²SCAN single point with band energies, 3 runs (12 atoms, 36 k-points): from 6 s (bands at 15 k-points) to 26 s (bands at 27 k-points) on 4 vCPUs (Intel Xeon), summing to 51 s.", "r²SCAN+SOC single point with band energies (12 atoms, 36 k-points, with a search for the band edges over many further k-points): 9 s on 16 vCPUs (AMD EPYC).", "Together these used 12 vCPU-minutes."]}}